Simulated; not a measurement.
{"formula": "BaBiSe3", "space_group": "C2/m", "property": "band gap under pressure", "method": {"name": "r²SCAN+rVV10, from cells of slightly less and more volume with the shape and atoms relaxed, at 0 K", "program": "dft", "known_error": "In our tests of r²SCAN on nine mostly stiff crystals without moments, the gap's dE/d ln V was on average 1.0 eV from the measured one and its dE/dP 7 meV per GPa, though a soft crystal's error per GPa can be many times that."}, "notes": ["The slopes leave out spin–orbit coupling, which can change them.", "The remaining notes are on the crystal's structure and ground state.", "Without spin–orbit coupling, the gap in r²SCAN+rVV10 of a compound of Pb, Bi or Po can be far wider than the real one, as it is in PbTe and Bi₂Te₃.", "With spin–orbit coupling a gap in r²SCAN+rVV10 is usually too narrow, so it needn't be nearer the real one than the gap without."], "caution": "Some of these results are doubtful; see the notes after them.", "values": {"gap_slope_with_pressure_meV_per_GPa": -81.5, "gap_slope_with_log_volume_eV": 2.18, "least_direct_gap_slope_with_log_volume_eV": 2.0, "hydrostatic_bulk_modulus_GPa": 26.8}, "structure": {"cell": {"a": 15.384, "b": 5.85, "c": 8.028, "beta": 111.49}, "sites": [["Ba", "4i", 0.1132, 0, 0.3294], ["Bi", "4i", 0.3412, 0, 0.1103], ["Se", "4i", 0.1382, 0, 0.9246], ["Se", "4i", 0.3378, 0, 0.4386], ["Se", "4i", 0.4592, 0, 0.8389]], "relaxed_in": "r²SCAN+rVV10", "starting_structure": "a calculated one from the Alexandria database"}, "ground_state": {"method": "r²SCAN+rVV10", "program": "dft", "energy_above_hull_meV_per_atom": 112, "band_gap_eV": 1.18, "band_gap_with_spin_orbit_eV": 0.86, "magnetic_order": "none"}, "notes_on_the_results": {"notes": ["With 2% less and more volume (steps of 0.02 in ln V), and the shape and atoms relaxed, the pressure changes by +0.56 and −0.51 GPa, which is a bulk modulus of 26.8 GPa. Each 1% of volume changes a by 0.38%, b by 0.05% and c by 0.59%, and the angles too.", "The r²SCAN+rVV10 gap changes by −43 meV when squeezed and by +44 meV when stretched, so dE/d ln V is 2.18 eV and dE/dP is −81.5 meV per GPa.", "The least direct gap changes by −39 meV when squeezed and by +41 meV when stretched, so its dE/d ln V is 2.00 eV and its dE/dP is −74.8 meV per GPa.", "In this method a strain lowers the structure's energy, so it is mechanically unstable, and these results are for it with its symmetry kept.", "The remaining notes are on the crystal's structure and ground state.", "The crystal lies 112 meV per atom above another structure of this formula, one from Alexandria in space group P2_12_12_1."]}, "run_times": {"this_property": ["r²SCAN+rVV10 relaxation in a fixed cell, 9 runs (10 atoms, 135 k-points): from 11 s (3 steps) to 1.9 min (6 steps) on 16 vCPUs (Intel Xeon), summing to 6.2 min.", "r²SCAN+rVV10 single point with band energies, 3 runs (10 atoms, 36 k-points, bands at 52 k-points): 13 to 15 s each on 16 vCPUs (Intel Xeon), summing to 42 s.", "Together these used 1.8 vCPU-hours."]}}